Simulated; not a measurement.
{"formula": "Y4Co2InGe4", "space_group": "C2/m", "property": "plasma frequency and Fermi velocity", "method": {"name": "r²SCAN", "program": "The DFT code and BoltzTraP2 26.3.1", "known_error": "In our tests on 28 metals, its plasma frequencies missed the measured ones by 13% in the median and were mostly too high, most of all in the magnets Fe and FeSn, at 1.7 and 2.6 times the measured."}, "notes": ["BoltzTraP2 interpolated the bands from 1007 irreducible k-points. The sums over the Fermi surface are at 300 K, without spin–orbit coupling. The plasma frequency is Drude's, unscreened. All electrons are taken to have one mean free path λ, which isn't calculated. Correlations that make electrons heavier are left out.", "These are the figures of the magnetic order that is given, and can change much with that order.", "The remaining notes are on the crystal's structure and ground state.", "r²SCAN can give a metal moments that are too large, or that the real one lacks, and can choose the wrong order."], "values": {"plasma_frequency_eV": 1.85, "rms_fermi_velocity_1e5_m_per_s": 2.92, "resistivity_times_mean_free_path_1e-16_ohm_m2": 45.2, "lowest_plasma_frequency_eV": 1.02, "highest_plasma_frequency_eV": 2.55, "resistivity_times_mean_free_path_along_best_axis_1e-16_ohm_m2": 24.8, "resistivity_times_mean_free_path_along_worst_axis_1e-16_ohm_m2": 113}, "structure": {"cell": {"a": 15.409, "b": 4.237, "c": 7.06, "beta": 108.38}, "sites": [["Y", "4i", 0.3468, 0, 0.0575], ["Y", "4i", 0.4079, 0, 0.6087], ["Co", "4i", 0.2196, 0, 0.6302], ["In", "2a", 0, 0, 0], ["Ge", "4i", 0.0679, 0, 0.6588], ["Ge", "4i", 0.2062, 0, 0.2704]], "relaxed_in": "r²SCAN", "starting_structure": "a calculated one from the Open Quantum Materials Database"}, "ground_state": {"method": "r²SCAN", "program": "dft", "energy_above_hull_meV_per_atom": 0, "magnetic_order": "antiferromagnetic"}, "notes_on_the_results": {"notes": ["The plasma frequency is 2.55 eV along b, 1.65 at 11° from the normal to the bc plane and 1.02 at 11° from c, with a root mean square of 1.85. On their own k-mesh, these sums have 0.31 states per eV and atom at the Fermi level.", "The resistivity times λ is 24.8 × 10⁻¹⁶ Ω m² along b, 58.2 at 13° from the normal to the bc plane and 113 at 13° from c, with a harmonic mean of 45.2."]}, "run_times": {"this_property": ["r²SCAN single point with band energies, 9 runs (22 atoms, 216 k-points, spin-polarised): from 66 s (bands at 52 k-points) to 4.1 min (bands at 320 k-points) on 16 vCPUs (AMD EPYC), summing to 21 min.", "BoltzTraP2, band interpolation and Boltzmann transport, 4 runs (22 atoms, 18 bands): from 3 s (52 irreducible k-points) to 7 s (1,007 irreducible k-points) on 4 vCPUs (AMD EPYC), summing to 18 s.", "Together these used 5.7 vCPU-hours."]}}